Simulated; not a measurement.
{"property": "how strain changes a point defect's energies", "host": "fluorite-type CoSi2", "formula": "CoSi2", "defect": "Ti on a site of Co", "symbol": "Ti_Co", "method": "Plane-wave PAW DFT, in a supercell of 96 sites with 6×6×6 k-points, Methfessel–Paxton smearing of 0.2 eV and the defect's own symmetry, at 0 K and without vibrations, dispersion or spin–orbit coupling. It started on that site and was rattled and relaxed, and no other site was searched. PBEsol relaxed the atoms to 0.005 eV/Å without strain, and to 0.01 at each strain of the series. r²SCAN and RPBE each moved the atoms again, without strain. Each method has its own lattice and elastic constants, and its cutoff's middle is 390 eV in PBEsol, 570 eV in r²SCAN and 390 eV in RPBE. Each relaxed cell was searched for lower electronic states of that symmetry. A strained one starts from the unstrained structure and magnetic order, so another form may come lower under strain. Dipoles come from the stress less the perfect supercell's, averaged over the defect's own symmetry.", "known_error": "On about 4×4×4 k-points the main method (PBEsol, or RPBE in Fe, Co and Ni) missed 63 measured volumes of solutes and vacancies in elemental metals by just over 25% of their mean size on average, with every clear sign right, which narrowly fails a mark that was set beforehand. It was worst in iron and for both vacancies that were checked, whose contractions came out about twice the measured ones. No compound was checked. The series' departures from straight lines depend on the k-mesh, and are unsure.", "definitions": "Strain and stress are positive in tension. The conventional cell's a lies along x and its b in the plane of x and y, and tensors are listed as xx, yy, zz, yz, xz and xy. The elastic dipole is minus the formation energy's slope in the strain, with the atoms' chemical potentials fixed. The relaxation volume is that energy's slope in the pressure, where 1 Å³ is 6.24 meV/GPa. It's the crystal's change of volume at a fixed number of sites. An atom's listed neighbours are only its nearest, and may leave out bonds that are over about a tenth longer. Under biaxial strain the crystal is a film on the named plane with a free face, and under uniaxial stress a bar along the named direction with free sides, both by linear elasticity. Slopes are for the printed orientation under each equivalent plane or direction. The series takes at each sign the one that lowers the energy most, as if the defect could turn.", "notes": [], "host_crystal": {"space_group": "Fm-3m", "a_b_c_Å": {"PBEsol": [5.312, 5.312, 5.312], "r²SCAN": [5.315, 5.315, 5.315], "RPBE": [5.391, 5.391, 5.391]}, "volume_per_atom_Å3": {"PBEsol": 12.49, "r²SCAN": 12.51, "RPBE": 13.05}, "bulk_modulus_GPa": {"PBEsol": 194, "r²SCAN": 197, "RPBE": 171}, "elastic_constants_in_PBEsol_GPa": {"C11": 263, "C12": 160, "C44": 96}}, "structure_in_PBEsol": {"point_group_within_0.04_Å": "4mm", "in_words": "One Ti has 4 Si at 2.36 Å, and lies 0.93 Å from a site of Co, which in the perfect crystal has 8 neighbours at a mean 2.30 Å. The host's other largest moves are Si by 0.44 Å, Si by 0.44 Å, Si by 0.44 Å and Si by 0.44 Å.", "nearest_atoms_Å": ["Ti 0.00 0.00 0.00", "Si 1.63 0.48 1.63", "Si 1.63 0.48 -1.63", "Si -1.63 0.48 -1.63", "Si -1.63 0.48 1.63"]}, "Bader_charges_and_volumes_in_PBEsol": "Ti +0.97 e and 10.5 Å³; the perfect host's Co -1.17 e and 13.5 Å³; the perfect host's Si +0.58 e and 12.0 Å³", "elastic_dipole_eV": {"PBEsol": [18.3, 0.5, 18.3, 0.0, 0.0, 0.0], "r²SCAN": [19.4, 1.3, 19.4, 0.0, 0.0, 0.0], "RPBE": [17.2, 1.3, 17.2, 0.0, 0.0, 0.0]}, "relaxation_volume_Å3": {"PBEsol": 10.2, "r²SCAN": 10.8, "RPBE": 11.1}, "slopes_of_the_formation_energy": {"meV_per_%_of_biaxial_strain": {"(0 0 1), (1 0 0)": {"PBEsol": 35, "r²SCAN": 27, "RPBE": 30}, "(0 1 0)": {"PBEsol": -359, "r²SCAN": -373, "RPBE": -328}}, "meV_per_%_of_strain_under_uniaxial_stress": {"[1 0 0], [0 0 1]": {"PBEsol": -112, "r²SCAN": -117, "RPBE": -101}, "[0 1 0]": {"PBEsol": 134, "r²SCAN": 133, "RPBE": 119}}}, "agreement_of_the_methods": "Each of the defect's volumes and slopes has 3 methods. Of the 5 that aren't close to zero, they agree on every sign, and their range is a median 12% of the largest size.", "series_in_PBEsol": {"hydrostatic_pressure": {"volume_change_%": [-1.5, 0.0, 1.5], "pressure_GPa": [3.02, 0.0, -2.81], "defect": {"change_in_formation_energy_meV": [186, 0, -184], "mean_distance_from_Ti_to_its_4_nearest_Si_Å": [2.342, 2.356, 2.369]}}, "biaxial_strain_on_(0 0 1)_unless_another_is_named": {"strain_%": [-2.0, -1.0, 0.0, 1.0, 2.0], "stress_GPa": [-4.57, -2.27, 0.0, 2.28, 4.63], "volume_change_per_unit_strain": 0.78, "defect": {"plane": ["(0 0 1)", "(0 0 1)", null, "(0 1 0)", "(0 1 0)"], "change_in_formation_energy_meV": [-69, -35, 0, -352, -689], "mean_distance_from_Ti_to_its_4_nearest_Si_Å": [2.349, 2.352, 2.356, 2.368, 2.381]}}, "uniaxial_stress_along_[1 0 0]_unless_another_is_named": {"strain_%": [-1.0, 0.0, 1.0], "stress_GPa": [-1.47, 0.0, 1.36], "volume_change_per_unit_strain": 0.24, "defect": {"direction": ["[0 1 0]", null, "[1 0 0]"], "change_in_formation_energy_meV": [-135, 0, -110], "mean_distance_from_Ti_to_its_4_nearest_Si_Å": [2.356, 2.356, 2.359]}}}, "run_times": ["PBEsol relaxation, in the DFT code (96 atoms): 54 s on 16 vCPUs (AMD EPYC).", "PBEsol relaxation and search for lower states of the perfect supercell, in the DFT code (96 atoms): 55 s on 16 vCPUs (AMD EPYC).", "PBEsol relaxation and search for lower states, in the DFT code (96 atoms): 275 s on 16 vCPUs (AMD EPYC).", "PBEsol relaxations and searches for lower states under strain of the perfect supercell, in the DFT code, 5 runs (96 atoms): 101 to 382 s each on 16 vCPUs (AMD EPYC).", "PBEsol relaxations and searches for lower states under strain, in the DFT code, 3 runs (96 atoms): 543 to 1,148 s each on 16 vCPUs (AMD EPYC).", "r²SCAN relaxation and search for lower states of the perfect supercell, in the DFT code (96 atoms): 144 s on 16 vCPUs (AMD EPYC).", "r²SCAN relaxation and search for lower states, in the DFT code (96 atoms): 836 s on 16 vCPUs (AMD EPYC).", "RPBE relaxation and search for lower states of the perfect supercell, in the DFT code (96 atoms): 84 s on 16 vCPUs (AMD EPYC).", "RPBE relaxation and search for lower states, in the DFT code (96 atoms): 353 s on 16 vCPUs (AMD EPYC)."]}